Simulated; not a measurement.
{"formula": "BiSbO4", "space_group": "C2/c", "property": "orbital make-up of the electronic states", "method": {"name": "r²SCAN, with Löwdin's projections of the states", "program": "our DFT code", "known_error": "In our tests on 61 crystals, our DFT code and VASP agreed within 0.05 eV on a centre and 1 point on a share nine times in ten, but another choice of orbitals often changes a share by 10 to 60% of itself, and typically moves a centre by 0.1 eV, or by 0.3 for an early metal's d and 0.7 for a metal's p."}, "notes": ["Our DFT code projects the states on free atoms' orbitals, made orthogonal by Löwdin's method, and our own script averages over energy, so counts and shares are approximate.", "A shell's centre is the mean energy of the middle 80% of its filled states, over all its element's atoms, and its marks are the means around their 10% and 90% points. Its count includes its share of the bonds, so a formally empty shell has one too.", "What a shell has below the lowest energy that is counted, as in the 2s bands of N, O and F, is left out, so its count can be short.", "Energies are from the valence-band top, and states are counted down to −12 eV, or −17 for Bi 6s and Sb 5s. A shell may have gaps between its marks, so its centre is a mean and needn't be a level. Weight in a distant band can pull a mark far out, and the centre too.", "The shares of the highest filled and the lowest empty state are means over any states that are degenerate with them. Those within 0.3 eV can differ, since a flatter band nearby can outweigh that state.", "The rest of the states lies in shells that aren't named, such as most elements' outer s, or in no orbital, as between the atoms.", "These states are calculated without spin–orbit coupling, which would split Bi 6p and Sb 5p.", "The remaining notes are on the crystal's structure and ground state.", "With spin–orbit coupling a gap in r²SCAN is usually too narrow, so it needn't be nearer the real one than the gap without."], "values": {"filled_shells": {"Bi 6s": {"electrons_per_atom": 1.7, "centre_eV": -7.76, "lower_mark_eV": -9.9, "upper_mark_eV": -0.8}, "Bi 6p": {"electrons_per_atom": 1.3, "centre_eV": -3.4, "lower_mark_eV": -5.4, "upper_mark_eV": -1.1}, "Sb 5s": {"electrons_per_atom": 0.7, "centre_eV": -8.03, "lower_mark_eV": -9.6, "upper_mark_eV": -5.1}, "Sb 5p": {"electrons_per_atom": 1.1, "centre_eV": -4.58, "lower_mark_eV": -6.7, "upper_mark_eV": -2.6}, "O 2p": {"electrons_per_atom": 5.0, "centre_eV": -2.3, "lower_mark_eV": -6.1, "upper_mark_eV": -0.6}}, "shares_within_0.3_eV_of_the_valence_band_top_percent": {"O 2p": 87, "Bi 6s": 8, "Bi 6p": 4, "the rest": 2}, "shares_within_0.3_eV_of_the_conduction_band_bottom_percent": {"Sb 5s": 30, "O 2p": 27, "Bi 6p": 24, "Sb 5p": 1, "the rest": 17}, "shares_of_the_highest_filled_state_percent": {"O 2p": 98, "the rest": 1}, "shares_of_the_lowest_empty_state_percent": {"Bi 6p": 35, "O 2p": 23, "Sb 5s": 22, "the rest": 20}}, "structure": {"cell": {"a": 12.055, "b": 4.917, "c": 5.508, "beta": 104.95}, "sites": [["Bi", "4e", 0, 0.2379, 0.25], ["Sb", "4c", 0.25, 0.25, 0], ["O", "8f", 0.0963, 0.0921, 0.9614], ["O", "8f", 0.1879, 0.46, 0.6829]], "relaxed_in": "r²SCAN", "starting_structure": "a measured one from the Crystallography Open Database"}, "ground_state": {"method": "r²SCAN", "program": "our DFT code", "energy_above_hull_meV_per_atom": 0, "magnetic_order": "none"}, "notes_on_the_results": {"notes": ["The remaining notes are on the crystal's structure and ground state.", "Without spin–orbit coupling, a wide gap in r²SCAN of an oxide of Bi is typically within about 10% of the measured edge of absorption."]}, "run_times": {"this_property": ["Our DFT code, r²SCAN single point with density of states (12 atoms, 180 k-points, 1,584-point k-mesh for the density of states): 19 s on 16 vCPUs (AMD EPYC)."]}}